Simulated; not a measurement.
{"formula": "ZrNiP2", "space_group": "P4/nmm", "property": "band gap", "method": {"name": "HSE06, without phonons or spin–orbit coupling", "program": "dft", "known_error": "In our tests HSE06 closed several narrow gaps, of up to 0.3 eV, and an optical one of 0.75 eV. A zero can also be false where the real crystal has a lower symmetry."}, "structure": {"origin_choice": 2, "cell": {"a": 3.597, "c": 8.942}, "sites": [["Zr", "2c", 0.25, 0.25, 0.2695], ["Ni", "2a", 0.75, 0.25, 0], ["P", "2b", 0.75, 0.25, 0.5], ["P", "2c", 0.25, 0.25, 0.8469]], "relaxed_in": "r²SCAN", "starting_structure": "a calculated one from the Materials Project"}, "values": {"band_gap_eV": 0.0}, "ground_state": {"method": "r²SCAN", "program": "dft", "energy_above_hull_meV_per_atom": 25, "band_gap_eV": 0.0, "magnetic_order": "none"}, "run_times": {"this_property": ["HSE06 single point with band energies (8 atoms, 128 k-points, bands at 3 k-points): 24 s on 16 vCPUs (AMD EPYC)."]}}